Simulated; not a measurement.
{"formula": "Y3NiIr", "space_group": "C2/m", "property": "Bader charges", "method": {"name": "r²SCAN, with Bader's analysis of the density", "program": "our DFT code", "known_error": "In our tests on over 100 crystals, our DFT code's and VASP's mean charges of an element differed by 0.01 e in the median, and by about 0.3 e at most, in perchlorates, where our DFT code's match a calculation with all the electrons."}, "notes": ["Sites are numbered by element in the order of the structure's list, and are given only where an element's atoms differ by 0.05 e or more.", "A Bader charge is not an oxidation state: in a salt it's usually smaller, and in an alloy it also counts how the atoms share the space.", "Our own script averages the atoms' charges, and gives any maximum of the density on a bond between two like atoms of a non-metal or metalloid to those atoms.", "Electrons between the atoms, as in an electride, count as an atom's unless the density has a maximum there.", "The values leave out spin–orbit coupling."], "structure": {"cell": {"a": 13.368, "b": 3.94, "c": 9.239, "beta": 108.33}, "sites": [["Y", "4i", 0.1028, 0, 0.1827], ["Y", "4i", 0.3603, 0, 0.1235], ["Y", "4i", 0.3662, 0, 0.4983], ["Ni", "4i", 0.0328, 0, 0.6398], ["Ir", "4i", 0.2427, 0, 0.7445]], "relaxed_in": "r²SCAN", "starting_structure": "a calculated one, made by putting other elements into a structure from the Materials Project or the Crystallography Open Database and relaxing it with the learned potential PET-OMat"}, "values": {"mean_charges_e": {"Y": 1.35, "Ni": -1.46, "Ir": -2.59}, "charges_of_unlike_sites_e": {"Y1": 1.04, "Y2": 1.43, "Y3": 1.58}, "mean_basin_volumes_Å3": {"Y": 19.1, "Ni": 23.4, "Ir": 34.8}}, "ground_state": {"method": "r²SCAN", "program": "our DFT code", "energy_above_hull_meV_per_atom": 32, "magnetic_order": "none"}, "run_times": {"this_property": ["Our DFT code, r²SCAN single point with Bader charges (10 atoms, 480 k-points): 20 s on 16 vCPUs (AMD EPYC)."]}}